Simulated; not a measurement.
{"formula": "Rb3TlMn2Br9", "space_group": "P-3m1", "property": "band gap", "method": {"name": "HSE06, without phonons or spin–orbit coupling", "program": "dft", "known_error": "In our tests HSE06 left no gap in two magnets that are measured to have one of about 1 eV or more."}, "notes": ["The calculation keeps the crystal's symmetry, so it could miss a gap that needs orbitals or charges to order, or atoms to pair.", "The remaining notes are on the crystal's structure and ground state.", "r²SCAN+U+rVV10 can choose the wrong magnetic order, or give one to a crystal that really has none."], "caution": "The crystal's structure or ground state is in some doubt; see the notes after the results.", "values": {"band_gap_eV": 0.0, "sizes_of_the_largest_moments_within_atomic_spheres_μB": {"Mn": 4.45, "Tl": 0.16}}, "structure": {"cell": {"a": 7.7, "c": 9.505}, "sites": [["Rb", "1a", 0, 0, 0], ["Rb", "2d", "1/3", "2/3", 0.3293], ["Tl", "1b", 0, 0, 0.5], ["Mn", "2d", "1/3", "2/3", 0.8433], ["Br", "3e", 0.5, 0, 0], ["Br", "6i", 0.1745, 0.8255, 0.6808]], "relaxed_in": "r²SCAN+U+rVV10 (U = 1.7 eV on Mn)", "starting_structure": "a calculated one from the Alexandria database"}, "ground_state": {"method": "r²SCAN+U+rVV10", "program": "dft", "energy_above_hull_meV_per_atom": 52, "band_gap_eV": 0.0, "band_gap_with_spin_orbit_eV": 0.0, "magnetic_order": "antiferromagnetic"}, "notes_on_the_results": {"notes": ["The remaining notes are on the crystal's structure and ground state.", "The crystal's relaxation moved far from the starting structure.", "The ground state's Fermi level lies about 1.0 eV below a gap of about 2.4 eV, with 2 holes between them for every 30 atoms.", "The crystal comes out as a metal with its U, which suits insulators: a U favours moments, and an order of charges or orbitals that would open a gap can be missed."]}, "run_times": {"this_property": ["HSE06 single point with band energies, 2 runs (30 atoms, 9 k-points, bands at 2 k-points, spin-polarised): 3.7 to 5.3 min each on 32 vCPUs.", "PBEsol+U single point, 2 runs (30 atoms, 4 k-points, spin-polarised): 16 to 21 s each on 4 vCPUs.", "PBEsol+U search for the lowest filling of the orbitals (30 atoms, 4 k-points, spin-polarised, light settings): 14 s on 4 vCPUs (AMD EPYC).", "Together these used 4.9 vCPU-hours."]}}